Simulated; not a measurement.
{"formula": "Rb2KTiCl6", "space_group": "Immm", "property": "refractive index and optical absorption", "method": {"name": "r²SCAN+U+rVV10 by independent particles, moved to HSE06's gap, without excitons, local fields, phonons or spin–orbit coupling", "program": "dft", "known_error": "We have no test on magnets, and in our tests on 54 other crystals with direct gaps over 1.2 eV, it missed the refractive index measured below the gap by 3% on average."}, "notes": ["In a magnet one shift for all transitions is crude, and those within an ion's own shell, which colour many such crystals, are missing.", "The onsets share the error of HSE06's gap. In our tests on 44 magnetic insulators of 3d metals, HSE06 missed the measured gap, mostly an edge of absorption, by 0.7 eV on average, and was usually too wide.", "Coordinates of k are in the reciprocal axes of the conventional cell.", "The remaining notes are on the crystal's structure and ground state.", "In our tests on five chlorides and bromides, the gap in r²SCAN with a U was up to 1.5 eV too narrow.", "r²SCAN+U+rVV10 can choose the wrong magnetic order, or give one to a crystal that really has none.", "A U can give moments to a compound with one d electron that really has none, as it does the metal SrVO₃, and VO₂, whose ions really pair.", "With a U, an order of the d orbitals can distort a crystal far more than it really does."], "caution": "The crystal's structure or ground state is in some doubt; see the notes after the results.", "structure": {"cell": {"a": 7.402, "b": 7.594, "c": 10.661}, "sites": [["Rb", "4i", 0, 0, 0.2551], ["K", "2b", 0, 0.5, 0.5], ["Ti", "2d", 0.5, 0, 0.5], ["Cl", "4j", 0.5, 0, 0.2713], ["Cl", "8n", 0.2291, 0.2738, 0]], "relaxed_in": "r²SCAN+U+rVV10 (U = 1.4 eV on Ti)", "starting_structure": "a calculated one from the Alexandria database"}, "values": {"refractive_index_at_long_wavelengths": 1.66, "electronic_permittivity": 2.76, "refractive_index_at_589_nm": 1.69, "refractive_index_at_589_nm_by_polarisation": {"along a": 1.7, "along b": 1.69, "along c": 1.68}, "birefringence_at_long_wavelengths": 0.014, "birefringence_at_589_nm": 0.016, "abbe_number": null, "onset_of_direct_absorption_at_1_per_μm_eV": 2.9, "onset_above_band_gap_eV": 0.28, "onset_of_direct_absorption_at_10_per_μm_eV": 5.02, "direct_absorption_at_589_nm_per_μm": 0, "efficiency_of_an_ideal_solar_cell_0.5_μm_thick_by_direct_absorption_percent": 1.2}, "ground_state": {"method": "r²SCAN+U+rVV10", "program": "dft", "energy_above_hull_meV_per_atom": 21, "magnetic_order": "ferromagnetic", "kind_of_order_is_decided_in_this_method": false}, "notes_on_the_results": {"notes": ["Every transition is moved up by 0.98 eV, which makes the least direct gap 2.62 eV, as in HSE06. That is also its band gap.", "The transition across r²SCAN+U+rVV10's least direct gap, at the zone-boundary point k = (0, 0, 1), is forbidden or nearly so: its Kane energy 2|p|²/m is under 0.01 eV. The first transition at that point whose mean Kane energy is 1 eV or more lies 2.96 eV higher.", "The polarisations' onsets lie close together: their spread, from where one reaches 1 per μm to where all do, is 0.04 eV.", "Up to 10 eV, the mean ε₂, smoothed by 0.1 eV, has 5 peaks, of which the lowest in energy and the most prominent are 1.3 at 5.2 eV, 1.4 at 5.7 eV, 2.6 at 7.1 eV and 2.6 at 8.5 eV.", "The mean index rises by 0.0240 from 656 to 486 nm, for an Abbe number of 28.8, which doesn't count, since the crystal absorbs at or near those wavelengths.", "Sunlight (AM1.5G) offers 4.8 mA/cm² above the band gap of 2.62 eV, of which a film 500 nm thick on a mirror, with no reflection at its front, absorbs 0.6. With only the radiative loss of a perfect absorber with that gap, a film's efficiency would be 1.2%.", "The remaining notes are on the crystal's structure and ground state.", "The crystal's relaxation began in space group Fm-3m with 10 atoms in the primitive cell, and didn't keep that symmetry.", "The magnetic order is undecided, since the lowest states are too close to rank with confidence. The spins lie 7.4 Å or more apart and hardly couple, so they would be paramagnetic at all but the lowest temperatures.", "The gap depends on the order: in r²SCAN+U+rVV10 and on the same k-points, another state, with opposed spins and no net moment, has a gap that is 0.11 eV wider."]}, "run_times": {"this_property": ["HSE06 single point with band energies (10 atoms, 3×3×3 k-mesh, bands at 5 k-points, spin-polarised): 32 s on 16 vCPUs (Intel Xeon).", "r²SCAN+U+rVV10 single point with independent-particle optics (10 atoms, 128 k-points, 99 bands, k·p interpolation between the k-points, spin-polarised): 47 s on 16 vCPUs (Intel Xeon).", "r²SCAN+U+rVV10 single point with independent-particle optics (10 atoms, 128 k-points, 1 k-point for the optics, 25 empty bands, spin-polarised): 34 s on 16 vCPUs (Intel Xeon).", "Together these used 30 vCPU-minutes."]}}